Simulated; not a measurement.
{"series": "the reactions of one O vacancy (at O222, a vacancy of O) in a stack of amorphous Al₂O₃ on ZnO(11-20), by the reagent", "what_changes": "the reagent", "about": "These values are gathered from the members' own records, and the series may have further members that aren't given here. A pair of members is compared in the methods that have both. The methods disagree on it if two put it in opposite orders, each by more than any stated margin, and it's otherwise too close to tell if one is within that margin. Signs are counted likewise. A percentage is null where the mean size is within the margin. Agreement between methods doesn't show that they're right.", "quantities": [{"quantity": "the barrier from the start, in eV", "methods_and_checks": ["Plane-wave PAW DFT, with waves that fade out about a cutoff of 510 eV and end at 561, the one k-point (¼, ¼, ¼) and 0.01 eV of Gaussian smearing. A learned potential proposed each route, and r²SCAN and HSE06 each relaxed its ends and its elastic band, unless a member's note says otherwise. The other hybrids are single points on HSE06's path, and the other functionals on r²SCAN's. Each member has its own lowest route, so the partner atoms can differ, as well as what the series changes. A route has a start and an end. Each is this route's own local minimum, with the reactants or the products side by side, and their lowest form can lie well under it. Against 10 measured activation energies of H₂'s reaction with dangling bonds and of the H's loss, with zero-point terms, HSE06 was 0.35 eV off on average (16% of their size). That missed our marks, but beat predicting no change between like cases. The others' mean misses were: HISS 0.36 eV (17%), r²SCAN 0.39 eV (18%). At the Si and Ge of a channel, its barriers counted from H₂ in the gas were on average 0.33 eV too low (21%), and its energies to free an H atom 0.48 eV too high (18%). Some of the measured barriers count from H₂ dissolved in the oxide, which could move that first error by 0.1 eV (6%) either way. Those are all in Si, SiGe, SiC or SiO₂, and no other material's, passivant's or step's energy was checked. On amorphous Al₂O₃ on ZnO(11-20): The disorder of so small a cell leaves a built-in field of about 0.7 V/nm in the film, in HSE06, which shifts its levels with depth."], "members": [{"member": "H that leaves", "note": "The step is H in the O vacancy → the vacancy + H on a nearby anion, in a cell of charge +1. In HSE06 the program warned that an end may lie above its minimum, which would make the barrier from it too low.", "HSE06": 2.67, "HISS": 2.98, "r²SCAN": 2.68}, {"member": "a proton that strips its H", "note": "The step is H in the O vacancy + H on a nearby anion → the vacancy + H₂, in a cell of charge +2. This is only the part of a route in which O188–H255 breaks, and its start is a well on that route. In r²SCAN another route's start, with the reactants placed otherwise, lies 0.18 eV under this one's, so the barrier from there is that much higher.", "HSE06": 0.17, "HISS": 0.23, "r²SCAN": 0.1}], "agreement": {"margin": 0.05, "all methods": {"on_each_member's_sign": {"agree": 2, "disagree": 0}, "on_each_pair's_order": {"agree": 1, "disagree": 0}}, "HISS against HSE06": {"on_each_member's_sign": {"agree": 2, "disagree": 0}, "on_each_pair's_order": {"agree": 1, "disagree": 0}, "mean_difference": 0.185, "mean_absolute_difference_as_percent_of_the_mean_size": 13.0, "mean_absolute_difference_in_changes_between_members_as_percent_of_their_mean_size": 10.0}, "r²SCAN against HSE06": {"on_each_member's_sign": {"agree": 2, "disagree": 0}, "on_each_pair's_order": {"agree": 1, "disagree": 0}, "mean_difference": -0.03, "mean_absolute_difference_as_percent_of_the_mean_size": 2.8, "mean_absolute_difference_in_changes_between_members_as_percent_of_their_mean_size": 3.2}}}]}